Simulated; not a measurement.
{"formula": "Sr4BiTe3", "space_group": "Pm-3m", "property": "relaxed structure and formation energy", "method": {"name": "r²SCAN+rVV10", "program": "our DFT code"}, "notes": ["A learned potential took the relaxation's first steps, and DFT finished it. No distortion of lower symmetry was looked for, except any that an order of spins or orbitals brings, so the crystal may be unstable against one.", "The values with spin–orbit coupling rest on a further run, with no atom moved and the spins started along c. All the others leave it out. In our tests on six compounds, our DFT code and VASP differed by 0.01 eV per atom on average in the coupling's effect on the formation energy.", "The hull is built from a list of measured and predicted phases of these elements, in the same method. Most of those were relaxed by a learned potential and then loosely by DFT, which in a few left the potential's cell as it was.", "Without spin–orbit coupling, which lowers free atoms of Tl, Pb, Bi and Po, the cohesive energy is too high.", "The states at the Fermi level are averaged over about 0.1 eV.", "A label such as Sr1 counts that element's sites, in the structure's order.", "The formation energy is relative to fcc Sr (ferromagnetic in r²SCAN+rVV10, unlike the real metal; the moments lower that metal by about 8 meV per Sr atom), rhombohedral Bi and trigonal Te.", "Our list of phases has no other structure of this formula, so none was compared."], "caution": "Some of these results are doubtful; see the notes after them.", "structure": {"cell": {"a": 6.694}, "sites": [["Sr", "1a", 0, 0, 0], ["Sr", "3c", 0, 0.5, 0.5], ["Bi", "1b", 0.5, 0.5, 0.5], ["Te", "3d", 0.5, 0, 0]], "relaxed_in": "r²SCAN+rVV10", "before_relaxation": {"source": "a calculated one from the Alexandria database", "space_group": "Pm-3m", "cell": {"a": 6.753}, "sites": [["Sr", "1a", 0, 0, 0], ["Sr", "3c", 0, 0.5, 0.5], ["Bi", "1b", 0.5, 0.5, 0.5], ["Te", "3d", 0.5, 0, 0]]}}, "values": {"formation_energy_eV_per_atom": -1.681, "energy_above_hull_meV_per_atom": 105, "cohesive_energy_eV_per_atom": 3.91, "band_gap_eV": 0.0, "states_at_fermi_level_per_eV_per_atom": 0.55, "unenhanced_sommerfeld_coefficient_mJ_per_K2_per_mol_of_atoms": 1.3, "density_g_per_cm3": 5.22, "volume_Å3_per_atom": 37.5, "magnetic_order": "ferromagnetic", "kind_of_order_is_decided_in_this_method": false, "net_moment_μB_per_formula_unit": 0.14, "formation_energy_with_spin_orbit_eV_per_atom": -1.702, "band_gap_with_spin_orbit_eV": 0.0, "states_at_fermi_level_with_spin_orbit_per_eV_per_atom": 0.36, "dimensions_of_bonding": 3, "is_polar": false, "nearest_neighbours_Å": {"Sr–Bi": 3.35, "Sr–Te": 3.35}, "neighbours": {"Sr1": "6 Te at 3.35 Å [SrTe₆ octahedron]", "Sr2": "2 Bi at 3.35 Å and 4 Te at 3.35 Å", "Bi": "6 Sr at 3.35 Å [octahedron]", "Te": "6 Sr at 3.35 Å"}, "lowest_mixture_of_other_formulas": [{"formula": "SrTe", "space_group": "Fm-3m", "share_of_atoms": 0.75, "formation_energy_eV_per_atom": -2.04, "structure_is_from": "the Materials Project"}, {"formula": "Sr11Bi10", "space_group": "I4/mmm", "share_of_atoms": 0.202, "formation_energy_eV_per_atom": -1.06, "structure_is_from": "the Materials Project"}, {"formula": "Sr2Bi3", "space_group": "Pnna", "share_of_atoms": 0.048, "formation_energy_eV_per_atom": -0.855, "structure_is_from": "the Materials Project"}], "energy_above_that_mixture_meV_per_atom": 105}, "notes_on_the_results": {"notes": ["Through its 6 Te, Sr1 shares edges with 12 Sr, and corners with 6 Sr (Sr–Te–Sr 180°). Through its 4 Te, Sr2 shares edges with 4 Sr, and corners with 12 Sr (Sr–Te–Sr 90 to 180°). That count leaves out Bi.", "The magnetic order is undecided, since the lowest states are too close to rank with confidence. DFT often gives a metal weak moments that the real one lacks, so this one's may not be real.", "Spin–orbit coupling's change in the states at the Fermi level is so large that it may come from a sharp peak in the density of states, and is then unreliable."], "on_the_method": {"known_error": "On compounds with a large volume per atom in our tests, it missed measured formation enthalpies by 0.06 eV per atom and volumes by 1.7% on average. Its competing phases and elements may have used any of our builds. Put on one zero, their energies agreed within 0.13 meV per atom in nine of ten, but about one magnetic run in fifty ended in another state."}}, "run_times": {"relaxation_and_ground_state": ["The learned potential PET-MAD, first guess at the structure, which DFT may not use (8 atoms): 11 s on 4 vCPUs (Intel Xeon).", "Our DFT code, r²SCAN+rVV10 single point, 4 runs (8 atoms): from 7 s (108 k-points, light settings) to 12 s (108 k-points, spin-polarised, light settings) on 4 vCPUs (AMD EPYC), summing to 39 s.", "Our DFT code, r²SCAN+rVV10 single point, 3 runs (16 atoms, spin-polarised, light settings): from 9 s (54 k-points) to 15 s (64 k-points) on 16 vCPUs (AMD EPYC), summing to 35 s.", "Our DFT code, r²SCAN+rVV10 relaxation, 5 runs (8 atoms, 4 steps): from 10 s (128 k-points, spin-polarised) to 21 s (500 k-points, spin-polarised) on 16 vCPUs (AMD EPYC), summing to 62 s.", "Our DFT code, r²SCAN+rVV10 single point with band energies (8 atoms, 500 k-points, bands at 48 k-points, spin-polarised): 16 s on 16 vCPUs (AMD EPYC).", "Our DFT code, r²SCAN+rVV10 single point with density of states (8 atoms, 54 k-points, 432-point k-mesh for the density of states, spin-polarised): 20 s on 4 vCPUs (AMD EPYC).", "Our DFT code, r²SCAN+rVV10+SOC single point with density of states (8 atoms, 54 k-points, 432-point k-mesh for the density of states): 33 s on 16 vCPUs (AMD EPYC).", "Together these used 44 vCPU-minutes."]}}